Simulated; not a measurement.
{"formula": "C10H10N4", "space_group": "P2_12_12", "property": "effective masses", "method": {"name": "r²SCAN+rVV10 without spin–orbit coupling or phonons, as the bare bands' conductivity masses, averaged over each edge's carriers at 300 K", "program": "The DFT code and BoltzTraP2 26.3.1", "known_error": "We have no test on crystals of molecules or on bands as narrow as its electrons', whose masses depend strongly on the functional, and whose real carriers often hop as small polarons."}, "notes": ["A carrier's mass is the harmonic mean over directions.", "The distance to the next band is the least at one k-point, among the states within 0.1 eV of the edge.", "Coordinates of k are in the reciprocal axes of the conventional cell.", "The remaining notes are on the crystal's structure and ground state.", "In a crystal of molecules, the gap in r²SCAN+rVV10 was typically 35 to 45% narrower than by G₀W₀ in our tests."], "structure": {"cell": {"a": 6.862, "b": 16.7, "c": 3.654}, "sites": [["C", "4c", 0.0143, 0.0441, 0.277], ["C", "4c", 0.0802, 0.8213, 0.192], ["C", "4c", 0.1313, 0.9019, 0.1673], ["C", "4c", 0.1724, 0.4238, 0.9769], ["C", "4c", 0.218, 0.1481, 0.4094], ["H", "4c", 0.073, 0.4398, 0.7556], ["H", "4c", 0.1115, 0.3725, 0.1228], ["H", "4c", 0.185, 0.7765, 0.1035], ["H", "4c", 0.1398, 0.6681, 0.4953], ["H", "4c", 0.1793, 0.4752, 0.1608], ["N", "4c", 0.0911, 0.2049, 0.3154], ["N", "4c", 0.1891, 0.0697, 0.3936]], "relaxed_in": "r²SCAN+rVV10", "starting_structure": "a measured one from the Crystallography Open Database"}, "values": {"electron_mass_mₑ": 7.0, "electron_masses_by_direction_mₑ": {"along c": 3.4, "along a": 14, "along b": 16}, "electron_density_of_states_mass_mₑ": 6.8, "effective_density_of_conduction_states_at_300_K_per_cm3": 4.5e+20, "conduction_bottom_at": "zone-boundary point k = (0, 0, 0.5)", "distance_to_the_next_conduction_band_eV": 0.0, "hole_mass_mₑ": 1.9, "hole_masses_by_direction_mₑ": {"along b": 0.9, "along a": 3.0, "along c": 7.0}, "hole_density_of_states_mass_mₑ": 2.6, "effective_density_of_valence_states_at_300_K_per_cm3": 1e+20, "valence_top_at": "Γ", "distance_to_the_next_valence_band_eV": 0.13}, "ground_state": {"method": "r²SCAN+rVV10", "program": "dft", "energy_above_hull_meV_per_atom": 205, "magnetic_order": "none"}, "notes_on_the_results": {"notes": ["The remaining notes are on the crystal's structure and ground state.", "Its volume ends 9% smaller and its cell's c ends 6% shorter than in the measured structure from which it began. The calculation leaves out thermal and zero-point expansion."]}, "run_times": {"this_property": ["r²SCAN+rVV10 single point with band energies, 7 runs (48 atoms, 24 k-points): from 13 s (bands at 1 k-point) to 84 s (bands at 320 k-points) on 16 vCPUs (Intel Xeon), summing to 5.8 min.", "BoltzTraP2, band interpolation and Boltzmann transport (48 atoms, 5 bands, 630 irreducible k-points): 16 s on 4 vCPUs (AMD EPYC).", "Together these used 95 vCPU-minutes."]}}